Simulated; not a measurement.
{"formula": "Sr2Co2P2N", "space_group": "C2/m", "property": "altermagnetism and spin splitting", "method": {"name": "r²SCAN", "program": "dft", "known_error": "Its classing of a given order agreed with a second analysis for all 137 antiferromagnets in our tests, so it is as sure as the calculated order and structure."}, "notes": ["The remaining notes are on the crystal's structure and ground state.", "r²SCAN can give a metal moments that are too large, or that the real one lacks, and can choose the wrong order.", "r²SCAN puts the magnetic metals Cr, Fe and Co too low in energy beside many of their compounds, so this crystal's energy above the hull may be too high."], "caution": "The crystal's structure or ground state is in some doubt; see the notes after the results.", "structure": {"cell": {"a": 10.977, "b": 3.802, "c": 6.958, "beta": 122.97}, "sites": [["Sr", "4i", 0.4439, 0, 0.6923], ["Co", "4i", 0.1816, 0, 0.0618], ["P", "4i", 0.1949, 0, 0.7535], ["N", "2a", 0, 0, 0]], "relaxed_in": "r²SCAN", "starting_structure": "a calculated one from the Alexandria database"}, "values": {"is_altermagnet": false, "largest_spin_moment_within_a_sphere_μB": 1.17}, "ground_state": {"method": "r²SCAN", "program": "dft", "energy_above_hull_meV_per_atom": 98, "magnetic_order": "antiferromagnetic"}, "notes_on_the_results": {"notes": ["In the calculated order, spins are parallel out to 2.83 Å, and opposed in all of the Co–Co pairs at 3.59 Å and in none at 3.80 Å. The real crystal's pattern can be another.", "It isn't an altermagnet, since a translation takes one spin's atoms to the other's, which makes the two spins' bands the same at every k-point. None of the orders that were searched is one.", "The remaining notes are on the crystal's structure and ground state.", "Against the structure on which the magnetic orders were first compared, the lowest one's relaxation strains the crystal by up to 1.4%."]}}